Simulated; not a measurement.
{"formula": "Ga4Cr2O9", "space_group": "P-3c1", "property": "effective masses", "method": {"name": "r²SCAN+U without spin–orbit coupling or phonons, as the bare bands' conductivity masses, averaged over each edge's carriers at 300 K", "program": "The DFT code and BoltzTraP2 26.3.1"}, "notes": ["A carrier's mass is the harmonic mean over directions.", "The distance to the next band is the least at one k-point, among the states within 0.1 eV of the edge.", "The masses are averaged over magnetic domains.", "The moments are held in their order, which a real crystal may have lost at 300 K. Another order, even of nearly the same energy, can halve or double a heavy mass.", "These masses can depend strongly on the U, and with the same U two codes differed by a quarter in one of our tests. Real carriers in such a crystal may hop as small polarons, which are left out.", "The remaining notes are on the crystal's structure and ground state.", "In our tests on oxides, the gap in r²SCAN with a U missed measured ones by 0.5 eV on average, and was about as often too wide as too narrow.", "r²SCAN+U can choose the wrong magnetic order, or give one to a crystal that really has none."], "caution": "Some of these results are doubtful; see the notes after them.", "values": {"electron_mass_mₑ": 6.4, "electron_masses_by_direction_mₑ": {"in the ab plane": 6.2, "along c": 6.7}, "electron_density_of_states_mass_mₑ": 6.5, "effective_density_of_conduction_states_at_300_K_per_cm3": 4.1e+20, "distance_to_the_next_conduction_band_of_its_spin_eV": 0.0, "hole_mass_mₑ": 5.2, "hole_masses_by_direction_mₑ": {"in the ab plane": 4.6, "along c": 7.0}, "hole_density_of_states_mass_mₑ": 6.3, "effective_density_of_valence_states_at_300_K_per_cm3": 4e+20, "distance_to_the_next_valence_band_of_its_spin_eV": 0.0}, "structure": {"cell": {"a": 4.99, "c": 13.472}, "sites": [["Ga", "4d", "1/3", "2/3", 0.0229], ["Ga", "4d", "1/3", "2/3", 0.3151], ["Cr", "4c", 0, 0, 0.1506], ["O", "6f", 0.3066, 0, 0.25], ["O", "12g", 0.03, 0.3633, 0.9168]], "relaxed_in": "r²SCAN+U (U = 1 eV on Cr)", "starting_structure": "a calculated one from the Alexandria database"}, "ground_state": {"method": "r²SCAN+U", "program": "dft", "energy_above_hull_meV_per_atom": 23, "magnetic_order": "antiferromagnetic"}, "notes_on_the_results": {"notes": ["Two bands of one spin meet at the conduction bottom, to within 5 meV.", "The magnetic cell is twice as large as the crystal's primitive cell. That folds the bands, so the next band can be the same one, brought from another wavevector."], "on_the_method": {"known_error": "We have no test on magnets or on bands as narrow as its electrons' and holes', whose masses depend strongly on the functional and the U, and whose real carriers often hop as small polarons."}}, "run_times": {"this_property": ["r²SCAN+U single point with band energies, 9 runs (60 atoms, 72 k-points, spin-polarised): from 29 s (bands at 2 k-points) to 4.5 min (bands at 160 k-points) on 16 vCPUs (AMD EPYC), summing to 25 min.", "BoltzTraP2, band interpolation and Boltzmann transport (60 atoms, 42 bands, 324 irreducible k-points): 10 s on 4 vCPUs (AMD EPYC).", "Together these used 6.7 vCPU-hours."]}}